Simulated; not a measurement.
{"formula": "LaCu2ScO2Se2", "space_group": "P4mm", "property": "orbital make-up of the electronic states", "method": {"name": "r²SCAN, with Löwdin's projections of the states", "program": "our DFT code", "known_error": "In our tests on 61 crystals, our DFT code and VASP agreed within 0.05 eV on a centre and 1 point on a share nine times in ten, but another choice of orbitals often changes a share by 10 to 60% of itself, and typically moves a centre by 0.1 eV, or by 0.3 for an early metal's d and 0.7 for a metal's p."}, "notes": ["Our DFT code projects the states on free atoms' orbitals, made orthogonal by Löwdin's method, and our own script averages over energy, so counts and shares are approximate.", "A shell's centre is the mean energy of the middle 80% of its filled states, over all its element's atoms, and its marks are the means around their 10% and 90% points. Its count includes its share of the bonds, so a formally empty shell has one too.", "What a shell has below the lowest energy that is counted, as in the 2s bands of N, O and F, is left out, so its count can be short.", "Energies are from the valence-band top, and states are counted down to −12 eV. A shell may have gaps between its marks, so its centre is a mean and needn't be a level. Weight in a distant band can pull a mark far out, and the centre too.", "The shares of the highest filled and the lowest empty state are means over any states that are degenerate with them. Those within 0.3 eV can differ, since a flatter band nearby can outweigh that state.", "The rest of the states lies in shells that aren't named, such as most elements' outer s, or in no orbital, as between the atoms. Most metals' empty p shells aren't projected on, so their neighbours' counts and shares take in part of that weight.", "The d shells of La and Sc are wide enough to take in part of the neighbours' states, so their weight in the filled states can be too high.", "The f shell of La is empty in the free atom, so its count is mixed in from other states, and its weight in the filled states depends much on the projection.", "These states are calculated without spin–orbit coupling, which would split Se 4p.", "The remaining notes are on the crystal's structure and ground state.", "r²SCAN binds monovalent Cu in oxides too weakly against divalent Cu and the metal, by about 0.1 eV for each Cu atom in our test against measurement. So it makes Cu₂O unstable against CuO and Cu, though the real one is stable.", "r²SCAN puts Cu's and Ag's filled d levels too high, so such a compound's gap is typically 0.6 to 1.1 eV too narrow, and can close."], "values": {"filled_shells": {"La 5d": {"electrons_per_atom": 1.3, "centre_eV": -4.46, "lower_mark_eV": -5.9, "upper_mark_eV": -1.5}, "La 4f": {"electrons_per_atom": 0.2, "centre_eV": -3.35, "lower_mark_eV": -5.3, "upper_mark_eV": -0.8}, "Cu 3d": {"electrons_per_atom": 9.8, "centre_eV": -2.17, "lower_mark_eV": -3.8, "upper_mark_eV": -0.9}, "Sc 3d": {"electrons_per_atom": 1.2, "centre_eV": -4.53, "lower_mark_eV": -5.6, "upper_mark_eV": -2.1}, "O 2p": {"electrons_per_atom": 4.8, "centre_eV": -4.34, "lower_mark_eV": -5.6, "upper_mark_eV": -3.0}, "Se 4p": {"electrons_per_atom": 4.8, "centre_eV": -3.68, "lower_mark_eV": -5.7, "upper_mark_eV": -0.7}}, "shares_within_0.3_eV_of_the_valence_band_top_percent": {"Se 4p": 49, "Cu 3d": 41, "Sc 3d": 3, "O 2p": 2, "La 5d": 2, "La 4f": 1, "the rest": 3}, "shares_within_0.3_eV_of_the_conduction_band_bottom_percent": {"Sc 3d": 73, "La 5d": 6, "Cu 3d": 3, "O 2p": 3, "La 4f": 1, "Se 4p": 1, "the rest": 13}, "shares_of_the_highest_filled_state_percent": {"Se 4p": 53, "Cu 3d": 38, "O 2p": 4, "Sc 3d": 2, "La 5d": 1, "La 4f": 1, "the rest": 1}, "shares_of_the_lowest_empty_state_percent": {"Sc 3d": 72, "La 5d": 7, "Cu 3d": 4, "O 2p": 3, "the rest": 14}}, "structure": {"cell": {"a": 3.876, "c": 8.786}, "sites": [["La", "1a", 0, 0, 0], ["Cu", "2c", 0.5, 0, 0.3699], ["Sc", "1b", 0.5, 0.5, 0.7463], ["O", "2c", 0.5, 0, 0.8433], ["Se", "1a", 0, 0, 0.5428], ["Se", "1b", 0.5, 0.5, 0.1851]], "relaxed_in": "r²SCAN", "starting_structure": "a calculated one from the Open Quantum Materials Database"}, "ground_state": {"method": "r²SCAN", "program": "our DFT code", "energy_above_hull_meV_per_atom": 101, "magnetic_order": "none"}, "run_times": {"this_property": ["Our DFT code, r²SCAN single point with density of states (8 atoms, 147 k-points, 1,372-point k-mesh for the density of states): 12 s on 16 vCPUs (AMD EPYC)."]}}